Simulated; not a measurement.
{"property": "adsorption energy", "adsorbate": "TaF5", "adsorbate_name": "tantalum pentafluoride", "adsorbate_formula": "F5Ta", "surface": "bare W(110)", "series": ["Adsorption of compounds of Ta on bare W(110), changing the ligands", "Adsorption of TaF5 on the close-packed faces of bare metals, changing the metal", "Adsorption of TaF5 on the metals, nitrides and oxides that meet in selective deposition, changing the surface"], "definition": "The energy of the slab with one adsorbate, less those of the relaxed clean slab and the free adsorbate, so that a negative one means binding. It has no zero-point, thermal or spin–orbit term.", "method": "Plane-wave PAW DFT, with a dipole correction and Gaussian smearing of 0.2 eV, extrapolated to none. r²SCAN+rVV10 relaxed the slabs at a cutoff of 570 eV with a Γ-centred 3×3 mesh. rev-vdW-DF2 and vdW-DF2 each relaxed the lowest structure and its references again, with no search of its own (so a looser form may be lower in it) and with the slab scaled to its own lattice, at 510 eV (570 for vdW-DF2). The free adsorbate is in a box, at Γ with 0.01 eV of smearing. The DFT code's cutoffs are the middle of a smooth edge, and its single points have its search for lower electronic states. The slab's runs have no spin.", "slab": "The slab was cut from the bulk crystal, with 4 atomic layers. The lowest 2 are held at the bulk's places. Its cell has 64 W, and one adsorbate on one side, which is 0.88 per nm².", "search": "The learned potential PET-MAD with D3 and another learned potential proposed poses from 208 starts and 48 further moves. DFT took a few steps in 12 trials, and went on to relax 4. The search was for the whole molecule, and didn't look for its reactions, whose products may lie much lower. Starts were put in contact, so a barrier may lie between the gas and a structure here.", "known_errors": "Against 16 measured energies of NH₃ and small organic molecules on Cu, Ag, Au and Pt, r²SCAN+rVV10 failed our check. It missed them by 0.22 eV on average (31% of their mean), always binding too strongly, and changes between like cases by 0.22 eV (42%). The other methods' errors in the energies were 11% in rev-vdW-DF2, 34% in vdW-DF2 and 55% in RPBE (4 cases). None of those adsorbates had F or Ta. Against the RPA on its own structures, on Cu, Ru, Mo and TiN, r²SCAN+rVV10 bound molecules more strongly by 0.42 eV on average (44%, in 38 cases), and atoms and radicals by 0.45 eV (12%, in 17). rev-vdW-DF2 did so by 21% and 13%. In 70 random cases, two searches that were at least as thorough as this one differed by over 0.05 eV in five (by up to 1.2 eV, or about 50%), and in a sixth only one of them found a minimum with the molecule whole. So a lower structure is missed in a few per cent or more. In 25 cases, 1.3 to 2 times the area moved the energy by 0.02 eV on average (1%), and 0.19 at most. On ten metallic faces two more held layers moved CO's and O's energies by 0.06 eV on average (2%), and by 0.13 at most.", "notes": ["The energies count from a single molecule, but its vapour can be largely dimers or larger clusters, from which it would bind less strongly."], "adsorption_energy_eV": {"r²SCAN+rVV10": -2.23, "rev-vdW-DF2": -1.77, "vdW-DF2": -1.24}, "agreement": "The 3 functionals agree on the sign. They span 0.99 eV, or 44% of r²SCAN+rVV10's value.", "lower_product_from_another_start": {"about": "So in r²SCAN+rVV10 the whole adsorbate is at best metastable. The barrier to this wasn't calculated and may be high, and other products may lie lower.", "binding": "It is split into F4Ta (bonded to the surface's W) and F (bonded to the surface's W). Within the adsorbate 1 Ta–F bond opened.", "energy_from_the_same_zero_eV": {"r²SCAN+rVV10": -2.82, "rev-vdW-DF2": -2.29, "vdW-DF2": -1.78}}, "log10_of_the_desorption_rate_per_s": {"about": "Only an estimate, which takes the binding energy for the barrier. Its prefactor of 1e16 per second is assumed, and could be off by two or three powers of ten. Each 0.1 eV of error in the energy is about another, and r²SCAN+rVV10 mostly binds too strongly, so the true rate is probably higher, and may lie outside the range. A reaction may come first.", "150 °C": {"r²SCAN+rVV10": -11, "range_over_the_functionals": [-11, 1]}, "300 °C": {"r²SCAN+rVV10": -4, "range_over_the_functionals": [-4, 5]}}, "in_r²SCAN+rVV10": {"geometry": {"about": "A bond here is a distance within 0.4 Å of the sum of two covalent radii, or 0.3 Å with H.", "binding": "Its Ta is bonded to 2 W of the surface; 4 of its F are each bonded to 1 W of the surface.", "bonds_to_the_surface": {"adsorbate Ta (which had bonds to 5 F) to surface W": {"ang": [2.78, 2.79], "bond_index_ICOBI": [0.44, 0.43]}, "adsorbate F (which had bonds to 1 Ta) to surface W": {"ang": [2.19, 2.2, 2.25, 2.25], "bond_index_ICOBI": [0.25, 0.25, 0.21, 0.21]}}, "height_of_its_lowest_Ta_over_the_outermost_W_ang": 2.23, "its_most_changed_bonds_free_and_adsorbed_ang": {"Ta–F": [[1.877, 2.01], [1.842, 1.974], [1.877, 2.009], [1.842, 1.974]]}, "largest_move_in_the_slab_but_for_H_ang": {"W": 0.12}, "shortest_distance_to_its_periodic_images_ang": 8.01}, "parts_of_the_energy_eV": {"straining_the_slab": 0.32, "straining_the_adsorbate": 2.13, "joining_the_two_in_those_shapes": -4.68}, "rVV10's_term_within_the_whole_eV": -0.55, "bader_charges_e": {"net_on_the_adsorbate's_atoms": -1.02, "at_its_closest_bonds_before_and_after": {"adsorbate Ta (which had bonds to 5 F)": [3.2, 2.52], "adsorbate F (which had bonds to 1 Ta)": [-0.66, -0.72], "surface W": [-0.06, 0.09]}}, "dipole_of_the_free_adsorbate_debye": 0.01, "work_function_clean_and_covered_eV": [4.99, 5.56], "d_band_centre_of_the_clean_site_from_the_fermi_level_eV": {"W": 0.0}, "vibrations": {"about": "Harmonic and unscaled. The slab is fixed but for atoms bonded to the adsorbate (unless 6.5 or more times as heavy as their partner), so some modes are partly the slab's. The zero-point change is with all of it fixed. The adsorbed list has only modes with over 12% of their kinetic energy on the adsorbate. Modes against the surface are rough, and those under 100 cm⁻¹ aren't listed.", "free_per_cm": [738, 713, 711, 660, 649, 280, 279, 237, 204, 203, 104, 102], "adsorbed_per_cm": [626, 516, 512, 472, 464, 347, 297, 281, 279, 191, 178, 174, 140, 138, 135, 128, 125, 125, 104, 103], "change_of_zero_point_energy_on_adsorption_eV": 0.0}, "structure": {"about": "In Å, from the slab's nearest atom, with z along the outward normal.", "cell_ang": [[10.951, 0.0, 0.0], [-3.65, 10.325, 0.0], [0.0, 0.0, 28.0]], "adsorbate": ["Ta 1.80 -1.28 2.12", "F 0.66 -2.89 2.13", "F 3.45 -2.43 2.19", "F 2.94 0.34 2.13", "F 0.17 -0.11 2.19", "F 1.80 -1.29 4.02"], "nearest_atoms_of_the_slab": ["W 0.00 0.00 0.00", "W 3.60 -2.55 0.00", "W 2.77 0.09 -0.10", "W 0.83 -2.64 -0.10", "W -1.90 -2.58 -0.14", "W 1.79 2.65 -0.14", "W 1.81 -5.20 -0.14", "W 5.51 0.03 -0.14", "W -0.95 -5.17 -0.15", "W 4.56 2.62 -0.15", "W 6.36 -2.56 -0.12", "W -0.93 2.59 -0.12", "W 4.54 -5.14 -0.12", "W -2.75 0.01 -0.12"]}}, "as_the_other_functionals_relaxed_it": {"rev-vdW-DF2": {"lattice_longer_by_percent": 0.3, "bond_from_its_Ta_to_W_ang": 2.8}, "vdW-DF2": {"lattice_longer_by_percent": 2.7, "binding": "4 of its F are each bonded to 1 W of the surface.", "bond_from_its_F_to_W_ang": 2.3}}, "orbital_levels_from_the_vacuum_eV": {"about": "An empty level within 1.2 eV of the vacuum is left out.", "r²SCAN+rVV10": {"free_adsorbate": {"highest_filled": -10.66, "lowest_empty": -3.19}}}, "runs_below": "They are those on the slab with its adsorbate, and any that ran out of memory. The references' had like inputs, and are left out with their warnings. The first steps were stopped after six on purpose, which the DFT code can call a failure.", "run_times": ["relaxations with a learned potential, and not DFT (70 atoms): 18 s on one shared H100.", "search for poses with the learned potential PET-MAD-S 1.6.0 and D3 (70 atoms): 520 s on 16 vCPUs (Intel Xeon).", "r²SCAN+rVV10 first steps from several poses in the DFT code, 4 runs (70 atoms): 591 to 3,038 s each on 8 vCPUs (AMD EPYC).", "r²SCAN+rVV10 relaxation, 4 runs (70 atoms): 314 to 661 s each on 8 vCPUs (AMD EPYC).", "r²SCAN+rVV10 forces at displaced structures, for vibrations, in the DFT code (70 atoms): 6,209 s on 8 vCPUs (AMD EPYC).", "run in the DFT code that needed more memory, 2 runs: 329 to 417 s each on 8 vCPUs (AMD EPYC).", "r²SCAN+rVV10 single point (70 atoms): 790 s on 16 vCPUs (Intel Xeon).", "r²SCAN+rVV10 single point (70 atoms): 326 s on 8 vCPUs (AMD EPYC).", "rev-vdW-DF2 relaxation, 2 runs (70 atoms): 182 to 193 s each on 8 vCPUs (AMD EPYC).", "rev-vdW-DF2 single point, 2 runs (70 atoms): 102 to 112 s each on 8 vCPUs (AMD EPYC).", "vdW-DF2 relaxation, 2 runs (70 atoms): 309 to 341 s each on 8 vCPUs (AMD EPYC).", "vdW-DF2 single point, 2 runs (70 atoms): 89 to 136 s each on 16 vCPUs (Intel Xeon)."]}